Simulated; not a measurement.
{"formula": "Zr3TiZn8", "space_group": "R3m", "property": "surface energy and work function", "of": {"face": "(0 1 -1 2)", "terminations": ["6 Zn, with 2 Zr at 1.58 Å beneath it as cut", "ZrTi, with 2 Zn at 0.52 Å beneath it as cut"]}, "method": {"name": "r²SCAN on a slab", "program": "dft", "known_error": "In our r²SCAN tests on four faces of Fe and Ni, work functions were 0.25 to 1.0 eV too low, and Fe's mean surface energy matched measurement; other magnets' are untested."}, "notes": ["The slab was started in the crystal's magnetic order, and no other was tried at the face.", "The surface stress is rough: in our test on one face of a metal, it went from 0.8 to 1.9 N/m with the mesh and the thickness.", "The moments are sizes, for each element's outermost atoms, however deep those lie. Each is within a sphere whose radius is about 0.4 of its atom's shortest bond, so a change in that bond at the face changes the value by that alone.", "The cut breaks 26.1 Zr–Zn (3.01 to 3.04 Å), 13.0 Ti–Zn (3.01 to 3.02 Å), 13.0 Zn–Zn (2.57 to 2.59 Å), 2.2 Zr–Ti (3.14 Å) and 2.2 Zr–Zr (3.17 Å) bonds per nm², for the two new faces together.", "The slab's two sides differ, so its energy and stress are their means, and any pair of numbers is in the order of the terminations.", "The slab is bare and stoichiometric. A learned potential (PET-OMat) chose its cut and starting positions, from which r²SCAN relaxed it, with its middle held. A reconstruction may have been missed, and no other thickness was tried.", "The remaining notes are on the crystal's structure and ground state.", "r²SCAN can give a metal moments that are too large, or that the real one lacks, and can choose the wrong order."], "structure": {"cell": {"a": 5.154, "c": 25.272}, "sites": [["Zr", "3a", 0, 0, 0], ["Zr", "3a", 0, 0, 0.1264], ["Zr", "3a", 0, 0, 0.5036], ["Ti", "3a", 0, 0, 0.6267], ["Zn", "3a", 0, 0, 0.3142], ["Zn", "3a", 0, 0, 0.814], ["Zn", "9b", 0.167, 0.833, 0.3968], ["Zn", "9b", 0.1665, 0.8335, 0.8981]], "relaxed_in": "r²SCAN", "starting_structure": "a calculated one from the Materials Project", "slab": {"atoms": 36, "thickness_A": 12.6, "surface_cell": {"a": 5.15, "b": 8.93, "gamma": 90.0}}}, "values": {"mean_surface_energy_J_per_m2": 1.69, "work_function_eV": [4.64, 3.78], "mean_tensile_surface_stress_averaged_over_directions_N_per_m": 1.5, "outer_atoms_move_out_from_slab_middle_A": [{"Zn": -0.04}, {"Zr": -0.09, "Ti": -0.24}], "moment_within_spheres_of_topmost_atoms_μB": [{"Zr": 0.46, "Ti": 1.33}, {"Zr": 0.72, "Ti": 1.43}], "their_moment_within_spheres_in_the_crystal_μB": [{"Zr": 0.57, "Ti": 1.37}, {"Zr": 0.67, "Ti": 1.37}]}, "ground_state": {"method": "r²SCAN", "program": "dft", "energy_above_hull_meV_per_atom": 2, "magnetic_order": "ferromagnetic"}, "notes_on_the_results": {"notes": ["Another cut of this face gives 1.7 J/m², as the mean of its two sides."]}, "run_times": {"this_property": ["The learned potential PET-OMat, first guess at the structure, which DFT may not use (12 atoms): 10 s on 4 vCPUs (AMD EPYC).", "The learned potential PET-OMat, screening and relaxations of candidate slabs, 3 runs (at most 96 atoms): from 83 s (1 face) to 5.7 min (12 faces) on 16 vCPUs (AMD EPYC), summing to 9.3 min.", "r²SCAN relaxation in a fixed cell, 6 runs (spin-polarised, cell with vacuum): from 22 s (24 atoms, 49 k-points, 5 steps) to 2.9 min (36 atoms, 35 k-points, 5 steps) on 16 vCPUs, summing to 8.2 min.", "r²SCAN single point, 9 runs (spin-polarised): from 30 s (24 atoms, 121 k-points, cell with vacuum) to 8.5 min (36 atoms, 121 k-points, cell with vacuum) on 16 vCPUs, summing to 22 min.", "Together these used 11 vCPU-hours.", "These runs were for 6 cuts of its faces together."]}}